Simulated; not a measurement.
{"material": "amorphous Hf₀.₆Sm₀.₄O₁.₈ on GaN", "family": "amorphous insulators on GaN and silicon carbide", "design": {"channel": "GaN", "host": "Hf", "guest": "Sm", "share": 0.4, "nitrogen": 0}, "what": "one periodic stack of amorphous Hf₀.₆Sm₀.₄O₁.₈ and GaN(0001), with two interfaces", "formula": "Ga120Hf21Sm14H18N120O72", "method": "Quenched from the melt with the learned potential PET-MAD, and partly relaxed in r²SCAN (our DFT code) with the channel's inner planes held. The barriers use this stack's line-up, HSE06 edges for the channel, and dielectric-dependent PBE0 edges for the vibrating glass. The channel is two mirrored halves, whose backs are capped with hydrogen and face each other across a gap.", "check_against_measurements": {"summary": "Barriers for holes were compared with 18 photoemission values from three groups, mostly of simple oxides on GaN. A change of insulator within one group's values was 0.63 eV off, against 1.03 eV for predicting no change, but among the metal oxides alone it was hardly better than predicting no change. Barriers for electrons failed the same check (1.6 eV off, no better than no change), and oxynitrides, the interface's own dipole and the other properties are unchecked.", "properties": {"barrier for holes": {"bar": "missed, with an error in a change of 0.63 eV, where 0.5 was allowed and predicting no change gives 1.03", "least_change_taken_as_resolved": "0.65 eV"}}, "failed": {"barrier for electrons": "an error in a change of 1.63 eV, against a bar of 0.50 and 1.60 for predicting no change"}}, "caveats": ["The learned potential treated Sm as Y. DFT has Sm with its 4f shell in the core, so the edges leave out any 4f levels.", "The hybrid's gaps of these glasses can miss those of real films by about 2 eV either way. Silica's is 9.9 eV against a measured 8.9 (Afanas'ev and Stesmans, 2000), and MgO's barriers on GaN are 2.3 eV for holes and 0.1 for electrons, against a measured 1.2 and 2.8 (Supardan and colleagues, 2019)."], "caution": "Some of these results are doubtful; see the notes after them.", "against_photoemission": "This very pair wasn't compared. In the check's HfO₂ on GaN, the barrier for holes is 0.31 eV above the median of 2 series of measurements (whose values span 1.3 eV). This design may miss by another amount.", "quench_ps": 13.8, "barriers_ev": {"electrons": 2.003, "holes": 0.81}, "r2scan_gap_at_one_k_point_ev": 2.296, "largest_force_left_ev_angstrom": 0.233, "structure_from_learned_potential": {"lattice_angstrom": [[9.567, 5.524, 0.0], [-9.567, 5.524, 0.0], [0.0, 0.0, 45.017]], "sites_fractional": [["Ga", 0.9889, 0.4923, 0.6236], ["Ga", 0.1602, 0.8297, 0.6238], ["Ga", 0.003, 0.0033, 0.6215], ["Ga", 0.1681, 0.3393, 0.6198], ["Ga", 0.3381, 0.6726, 0.624], ["Ga", 0.3338, 0.1649, 0.6233], ["Ga", 0.4991, 0.4974, 0.6231], ["Ga", 0.6668, 0.8324, 0.6213], ["Ga", 0.4971, 0.0006, 0.6215], ["Ga", 0.664, 0.3323, 0.6264], ["Ga", 0.8319, 0.6703, 0.6241], ["Ga", 0.8293, 0.1647, 0.6252], ["N", 0.161, 0.6618, 0.6106], ["N", 0.3272, 0.9956, 0.6086], ["N", 0.1704, 0.1708, 0.6085], ["N", 0.3378, 0.5055, 0.6085], ["N", 0.5019, 0.8364, 0.6081], ["N", 0.5, 0.3312, 0.6094], ["N", 0.6647, 0.6645, 0.6085], ["N", 0.8342, 0.0022, 0.6093], ["N", 0.6661, 0.1692, 0.6097], ["N", 0.8272, 0.5004, 0.6104], ["N", 0.9978, 0.8335, 0.6086], ["N", 0.9939, 0.3296, 0.6086], ["Ga", 0.1659, 0.6659, 0.5664], ["Ga", 0.3321, 0.9993, 0.5655], ["Ga", 0.1678, 0.167, 0.5652], ["Ga", 0.335, 0.5016, 0.5654], ["Ga", 0.4999, 0.8334, 0.5652], ["Ga", 0.5006, 0.333, 0.566], ["Ga", 0.6666, 0.666, 0.5655], ["Ga", 0.8335, 0.001, 0.5657], ["Ga", 0.6672, 0.1678, 0.5661], ["Ga", 0.8319, 0.4998, 0.5663], ["Ga", 0.9997, 0.8328, 0.5655], ["Ga", 0.9982, 0.3326, 0.5654], ["N", 0.0, 0.5, 0.5514], ["N", 0.1667, 0.8333, 0.5514], ["N", 0.0, 0.0, 0.5514], ["N", 0.1667, 0.3333, 0.5514], ["N", 0.3333, 0.6667, 0.5514], ["N", 0.3333, 0.1667, 0.5514], ["N", 0.5, 0.5, 0.5514], ["N", 0.6667, 0.8333, 0.5514], ["N", 0.5, 0.0, 0.5514], ["N", 0.6667, 0.3333, 0.5514], ["N", 0.8333, 0.6667, 0.5514], ["N", 0.8333, 0.1667, 0.5514], ["Ga", 0.0, 0.5, 0.5079], ["Ga", 0.1667, 0.8333, 0.5079], ["Ga", 0.0, 0.0, 0.5079], ["Ga", 0.1667, 0.3333, 0.5079], ["Ga", 0.3333, 0.6667, 0.5079], ["Ga", 0.3333, 0.1667, 0.5079], ["Ga", 0.5, 0.5, 0.5079], ["Ga", 0.6667, 0.8333, 0.5079], ["Ga", 0.5, 0.0, 0.5079], ["Ga", 0.6667, 0.3333, 0.5079], ["Ga", 0.8333, 0.6667, 0.5079], ["Ga", 0.8333, 0.1667, 0.5079], ["N", 0.1667, 0.6667, 0.4937], ["N", 0.3333, 1.0, 0.4937], ["N", 0.1667, 0.1667, 0.4937], ["N", 0.3333, 0.5, 0.4937], ["N", 0.5, 0.8333, 0.4937], ["N", 0.5, 0.3333, 0.4937], ["N", 0.6667, 0.6667, 0.4937], ["N", 0.8333, 1.0, 0.4937], ["N", 0.6667, 0.1667, 0.4937], ["N", 0.8333, 0.5, 0.4937], ["N", 0.0, 0.8333, 0.4937], ["N", 1.0, 0.3333, 0.4937], ["Ga", 0.1667, 0.6667, 0.4502], ["Ga", 0.3333, 1.0, 0.4502], ["Ga", 0.1667, 0.1667, 0.4502], ["Ga", 0.3333, 0.5, 0.4502], ["Ga", 0.5, 0.8333, 0.4502], ["Ga", 0.5, 0.3333, 0.4502], ["Ga", 0.6667, 0.6667, 0.4502], ["Ga", 0.8333, 1.0, 0.4502], ["Ga", 0.6667, 0.1667, 0.4502], ["Ga", 0.8333, 0.5, 0.4502], ["Ga", 0.0, 0.8333, 0.4502], ["Ga", 1.0, 0.3333, 0.4502], ["N", 0.0, 0.5, 0.436], ["N", 0.1667, 0.8333, 0.436], ["N", 0.0, 0.0, 0.436], ["N", 0.1667, 0.3333, 0.436], ["N", 0.3333, 0.6667, 0.436], ["N", 0.3333, 0.1667, 0.436], ["N", 0.5, 0.5, 0.436], ["N", 0.6667, 0.8333, 0.436], ["N", 0.5, 0.0, 0.436], ["N", 0.6667, 0.3333, 0.436], ["N", 0.8333, 0.6667, 0.436], ["N", 0.8333, 0.1667, 0.436], ["Ga", 0.0, 0.5, 0.3925], ["Ga", 0.1667, 0.8333, 0.3925], ["Ga", 0.0, 0.0, 0.3925], ["Ga", 0.1667, 0.3333, 0.3925], ["Ga", 0.3333, 0.6667, 0.3925], ["Ga", 0.3333, 0.1667, 0.3925], ["Ga", 0.5, 0.5, 0.3925], ["Ga", 0.6667, 0.8333, 0.3925], ["Ga", 0.5, 0.0, 0.3925], ["Ga", 0.6667, 0.3333, 0.3925], ["Ga", 0.8333, 0.6667, 0.3925], ["Ga", 0.8333, 0.1667, 0.3925], ["N", 0.1667, 0.6667, 0.3783], ["N", 0.3333, 1.0, 0.3783], ["N", 0.1667, 0.1667, 0.3783], ["N", 0.3333, 0.5, 0.3783], ["N", 0.5, 0.8333, 0.3783], ["N", 0.5, 0.3333, 0.3783], ["N", 0.6667, 0.6667, 0.3783], ["N", 0.8333, 1.0, 0.3783], ["N", 0.6667, 0.1667, 0.3783], ["N", 0.8333, 0.5, 0.3783], ["N", 0.0, 0.8333, 0.3783], ["N", 1.0, 0.3333, 0.3783], ["H", 0.3333, 1.0, 0.3556], ["H", 0.1667, 0.1667, 0.3556], ["H", 0.3333, 0.5, 0.3556], ["H", 0.5, 0.8333, 0.3556], ["H", 0.6667, 0.6667, 0.3556], ["H", 0.6667, 0.1667, 0.3556], ["H", 0.8333, 0.5, 0.3556], ["H", 0.0, 0.8333, 0.3556], ["H", 1.0, 0.3333, 0.3556], ["Ga", 0.006, 0.5029, 0.9991], ["Ga", 0.1677, 0.8322, 0.9999], ["Ga", 0.0085, 0.0052, 0.0013], ["Ga", 0.1736, 0.3388, 0.9966], ["Ga", 0.3357, 0.6693, 0.0004], ["Ga", 0.3368, 0.1736, 0.9997], ["Ga", 0.5028, 0.5, 0.0013], ["Ga", 0.6774, 0.8392, 0.0016], ["Ga", 0.5099, 0.0027, 0.0012], ["Ga", 0.6722, 0.3372, 0.0006], ["Ga", 0.8383, 0.6682, 0.0009], ["Ga", 0.8386, 0.1673, 0.0], ["N", 0.1699, 0.6687, 0.0147], ["N", 0.3393, 0.0043, 0.0126], ["N", 0.1732, 0.1741, 0.014], ["N", 0.3372, 0.5025, 0.0142], ["N", 0.5067, 0.8354, 0.0144], ["N", 0.5042, 0.3347, 0.0146], ["N", 0.6699, 0.6681, 0.0145], ["N", 0.8406, 0.0041, 0.0153], ["N", 0.6726, 0.1707, 0.0145], ["N", 0.8394, 0.5028, 0.0146], ["N", 0.0041, 0.8349, 0.0149], ["N", 0.0059, 0.3346, 0.0131], ["Ga", 0.1667, 0.6667, 0.0577], ["Ga", 0.3339, 0.0007, 0.057], ["Ga", 0.1678, 0.1687, 0.0574], ["Ga", 0.333, 0.4996, 0.0574], ["Ga", 0.5005, 0.8331, 0.0578], ["Ga", 0.5004, 0.3332, 0.0579], ["Ga", 0.667, 0.6667, 0.0579], ["Ga", 0.8344, 0.0009, 0.0582], ["Ga", 0.6678, 0.1674, 0.0578], ["Ga", 0.8347, 0.5005, 0.0577], ["Ga", 0.0006, 0.8334, 0.0579], ["Ga", 0.0015, 0.3336, 0.0568], ["N", 0.0, 0.5, 0.0719], ["N", 0.1667, 0.8333, 0.0719], ["N", 0.0, 0.0, 0.0719], ["N", 0.1667, 0.3333, 0.0719], ["N", 0.3333, 0.6667, 0.0719], ["N", 0.3333, 0.1667, 0.0719], ["N", 0.5, 0.5, 0.0719], ["N", 0.6667, 0.8333, 0.0719], ["N", 0.5, 0.0, 0.0719], ["N", 0.6667, 0.3333, 0.0719], ["N", 0.8333, 0.6667, 0.0719], ["N", 0.8333, 0.1667, 0.0719], ["Ga", 0.0, 0.5, 0.1154], ["Ga", 0.1667, 0.8333, 0.1154], ["Ga", 0.0, 0.0, 0.1154], ["Ga", 0.1667, 0.3333, 0.1154], ["Ga", 0.3333, 0.6667, 0.1154], ["Ga", 0.3333, 0.1667, 0.1154], ["Ga", 0.5, 0.5, 0.1154], ["Ga", 0.6667, 0.8333, 0.1154], ["Ga", 0.5, 0.0, 0.1154], ["Ga", 0.6667, 0.3333, 0.1154], ["Ga", 0.8333, 0.6667, 0.1154], ["Ga", 0.8333, 0.1667, 0.1154], ["N", 0.1667, 0.6667, 0.1296], ["N", 0.3333, 1.0, 0.1296], ["N", 0.1667, 0.1667, 0.1296], ["N", 0.3333, 0.5, 0.1296], ["N", 0.5, 0.8333, 0.1296], ["N", 0.5, 0.3333, 0.1296], ["N", 0.6667, 0.6667, 0.1296], ["N", 0.8333, 1.0, 0.1296], ["N", 0.6667, 0.1667, 0.1296], ["N", 0.8333, 0.5, 0.1296], ["N", 0.0, 0.8333, 0.1296], ["N", 1.0, 0.3333, 0.1296], ["Ga", 0.1667, 0.6667, 0.1731], ["Ga", 0.3333, 1.0, 0.1731], ["Ga", 0.1667, 0.1667, 0.1731], ["Ga", 0.3333, 0.5, 0.1731], ["Ga", 0.5, 0.8333, 0.1731], ["Ga", 0.5, 0.3333, 0.1731], ["Ga", 0.6667, 0.6667, 0.1731], ["Ga", 0.8333, 1.0, 0.1731], ["Ga", 0.6667, 0.1667, 0.1731], ["Ga", 0.8333, 0.5, 0.1731], ["Ga", 0.0, 0.8333, 0.1731], ["Ga", 1.0, 0.3333, 0.1731], ["N", 0.0, 0.5, 0.1873], ["N", 0.1667, 0.8333, 0.1873], ["N", 0.0, 0.0, 0.1873], ["N", 0.1667, 0.3333, 0.1873], ["N", 0.3333, 0.6667, 0.1873], ["N", 0.3333, 0.1667, 0.1873], ["N", 0.5, 0.5, 0.1873], ["N", 0.6667, 0.8333, 0.1873], ["N", 0.5, 0.0, 0.1873], ["N", 0.6667, 0.3333, 0.1873], ["N", 0.8333, 0.6667, 0.1873], ["N", 0.8333, 0.1667, 0.1873], ["Ga", 0.0, 0.5, 0.2308], ["Ga", 0.1667, 0.8333, 0.2308], ["Ga", 0.0, 0.0, 0.2308], ["Ga", 0.1667, 0.3333, 0.2308], ["Ga", 0.3333, 0.6667, 0.2308], ["Ga", 0.3333, 0.1667, 0.2308], ["Ga", 0.5, 0.5, 0.2308], ["Ga", 0.6667, 0.8333, 0.2308], ["Ga", 0.5, 0.0, 0.2308], ["Ga", 0.6667, 0.3333, 0.2308], ["Ga", 0.8333, 0.6667, 0.2308], ["Ga", 0.8333, 0.1667, 0.2308], ["N", 0.1667, 0.6667, 0.245], ["N", 0.3333, 1.0, 0.245], ["N", 0.1667, 0.1667, 0.245], ["N", 0.3333, 0.5, 0.245], ["N", 0.5, 0.8333, 0.245], ["N", 0.5, 0.3333, 0.245], ["N", 0.6667, 0.6667, 0.245], ["N", 0.8333, 1.0, 0.245], ["N", 0.6667, 0.1667, 0.245], ["N", 0.8333, 0.5, 0.245], ["N", 0.0, 0.8333, 0.245], ["N", 1.0, 0.3333, 0.245], ["H", 0.3333, 1.0, 0.2677], ["H", 0.1667, 0.1667, 0.2677], ["H", 0.3333, 0.5, 0.2677], ["H", 0.5, 0.8333, 0.2677], ["H", 0.6667, 0.6667, 0.2677], ["H", 0.6667, 0.1667, 0.2677], ["H", 0.8333, 0.5, 0.2677], ["H", 0.0, 0.8333, 0.2677], ["H", 1.0, 0.3333, 0.2677], ["Hf", 0.7677, 0.472, 0.8624], ["O", 0.5207, 0.4868, 0.6644], ["O", 0.5698, 0.75, 0.7204], ["O", 0.1664, 0.3597, 0.6602], ["O", 0.1837, 0.1969, 0.8968], ["Hf", 0.8585, 0.0222, 0.7525], ["O", 0.9107, 0.4551, 0.842], ["O", 0.8076, 0.4805, 0.9049], ["O", 0.5115, 0.3713, 0.9078], ["Hf", 0.0993, 0.2044, 0.6893], ["O", 0.2264, 0.6398, 0.8785], ["O", 0.7312, 0.1038, 0.7265], ["O", 0.9666, 0.0306, 0.7146], ["O", 0.696, 0.1466, 0.9028], ["Sm", 0.2293, 0.121, 0.7468], ["O", 0.3451, 0.5388, 0.8388], ["O", 0.4994, 0.6656, 0.7823], ["O", 0.4459, 0.8476, 0.8435], ["O", 0.2249, 0.5892, 0.7298], ["O", 0.639, 0.2876, 0.8433], ["O", 0.2247, 0.5654, 0.7888], ["O", 0.9377, 0.4656, 0.7272], ["O", 0.6628, 0.325, 0.6688], ["Hf", 0.8208, 0.3068, 0.6951], ["O", 0.3544, 0.0743, 0.8438], ["O", 0.8122, 0.1508, 0.9593], ["O", 0.5098, 0.4921, 0.9594], ["O", 0.1855, 0.326, 0.7693], ["Sm", 0.0609, 0.1497, 0.8106], ["Hf", 0.0914, 0.4335, 0.7551], ["Sm", 0.4633, 0.2418, 0.811], ["Hf", 0.3456, 0.005, 0.9438], ["O", 0.4204, 0.1434, 0.7177], ["Hf", 0.5013, 0.3258, 0.6944], ["O", 0.6384, 0.775, 0.8526], ["Sm", 0.9763, 0.1769, 0.8825], ["O", 0.6873, 0.3611, 0.9599], ["O", 0.2779, 0.2688, 0.7091], ["Hf", 0.6765, 0.0008, 0.9305], ["O", 0.9443, 0.4222, 0.7845], ["Hf", 0.8172, 0.8124, 0.8708], ["O", 0.146, 0.8393, 0.6653], ["Hf", 0.7979, 0.4356, 0.7589], ["O", 0.5223, 0.8341, 0.9065], ["O", 0.155, 0.9335, 0.7173], ["Hf", 0.6724, 0.4994, 0.933], ["O", 0.2844, 0.2731, 0.818], ["Hf", 0.5429, 0.1033, 0.7496], ["O", 0.4824, 0.9933, 0.6623], ["Hf", 0.3261, 0.3298, 0.9261], ["Sm", 0.5193, 0.053, 0.8659], ["O", 0.5157, 0.0017, 0.9588], ["O", 0.3867, 0.1065, 0.7732], ["O", 0.3439, 0.6868, 0.6641], ["O", 0.3639, 0.5219, 0.9074], ["Hf", 0.8161, 0.2629, 0.8172], ["Hf", 0.3246, 0.9799, 0.6881], ["O", 0.8122, 0.7513, 0.7193], ["Sm", 0.5149, 0.6755, 0.9385], ["O", 0.826, 0.6737, 0.9598], ["O", 0.9557, 0.4558, 0.6647], ["Hf", 0.8872, 0.8548, 0.9362], ["Sm", 0.1622, 0.5349, 0.6848], ["O", 0.8285, 0.9751, 0.907], ["O", 0.2057, 0.3598, 0.9561], ["O", 0.7001, 0.8544, 0.9596], ["O", 0.0116, 0.2907, 0.8372], ["O", 0.7071, 0.6866, 0.9098], ["O", 0.0134, 0.4974, 0.9587], ["Sm", 0.6124, 0.9447, 0.6904], ["O", 0.7124, 0.0838, 0.8387], ["O", 0.5755, 0.5014, 0.721], ["O", 0.8056, 0.1519, 0.6668], ["O", 0.0264, 0.3099, 0.713], ["O", 0.0142, 0.3585, 0.9045], ["O", 0.9785, 0.0001, 0.8507], ["Sm", 0.8441, 0.3333, 0.9328], ["O", 0.5152, 0.4457, 0.7838], ["Sm", 0.1802, 0.5451, 0.9256], ["O", 0.3563, 0.1596, 0.6642], ["Hf", 0.9817, 0.8643, 0.6927], ["O", 0.7948, 0.5995, 0.7716], ["O", 0.0318, 0.0338, 0.7709], ["Sm", 0.1858, 0.0215, 0.8744], ["O", 0.8686, 0.1433, 0.7871], ["O", 0.342, 0.6725, 0.96], ["O", 0.0291, 0.0232, 0.6624], ["O", 0.1826, 0.8443, 0.9592], ["Hf", 0.6506, 0.6648, 0.6893], ["Hf", 0.6488, 0.6399, 0.7585], ["O", 0.8127, 0.6564, 0.8495], ["Sm", 0.407, 0.7508, 0.7514], ["O", 0.4306, 0.922, 0.7196], ["Hf", 0.4296, 0.6961, 0.8696], ["O", 0.6653, 0.8194, 0.6623], ["O", 0.3408, 0.177, 0.9571], ["O", 0.0157, 0.0031, 0.9612], ["O", 0.6684, 0.3088, 0.7252], ["O", 0.7466, 0.8487, 0.7738], ["O", 0.531, 0.9494, 0.7757], ["Hf", 0.3505, 0.4656, 0.7977], ["O", 0.6715, 0.2553, 0.7839], ["Sm", 0.1356, 0.5294, 0.8366], ["Sm", 0.6234, 0.8873, 0.812], ["O", 0.8334, 0.7013, 0.6649], ["O", 0.3445, 0.002, 0.9013], ["O", 0.9917, 0.8578, 0.8996]]}, "structure_after_r2scan": {"lattice_angstrom": [[9.567, 5.524, 0.0], [-9.567, 5.524, 0.0], [0.0, 0.0, 45.017]], "sites_fractional": [["Ga", 0.9894, 0.4928, 0.621], ["Ga", 0.1643, 0.8313, 0.6233], ["Ga", 0.0042, 0.0059, 0.6209], ["Ga", 0.1697, 0.3437, 0.6198], ["Ga", 0.3448, 0.6765, 0.6234], ["Ga", 0.3332, 0.1643, 0.6221], ["Ga", 0.5016, 0.5, 0.6225], ["Ga", 0.6691, 0.8305, 0.6216], ["Ga", 0.4999, 0.0031, 0.6215], ["Ga", 0.6649, 0.3337, 0.6255], ["Ga", 0.8357, 0.6706, 0.6246], ["Ga", 0.8304, 0.1654, 0.6244], ["N", 0.1647, 0.6628, 0.6103], ["N", 0.3297, 0.9964, 0.608], ["N", 0.1713, 0.174, 0.6082], ["N", 0.3406, 0.5082, 0.6081], ["N", 0.5075, 0.8403, 0.6079], ["N", 0.5002, 0.3321, 0.6091], ["N", 0.6689, 0.6649, 0.6084], ["N", 0.8342, 0.0017, 0.6091], ["N", 0.668, 0.1711, 0.6092], ["N", 0.8273, 0.5017, 0.6092], ["N", 0.0006, 0.8356, 0.6089], ["N", 0.9946, 0.3295, 0.6077], ["Ga", 0.1668, 0.6663, 0.5662], ["Ga", 0.3326, 0.9993, 0.5652], ["Ga", 0.1678, 0.1677, 0.5651], ["Ga", 0.3353, 0.5019, 0.5652], ["Ga", 0.501, 0.8342, 0.5652], ["Ga", 0.5008, 0.3333, 0.5659], ["Ga", 0.6674, 0.6662, 0.5655], ["Ga", 0.8331, 0.0008, 0.5656], ["Ga", 0.6673, 0.168, 0.566], ["Ga", 0.8313, 0.5002, 0.5659], ["Ga", 0.9997, 0.8328, 0.5656], ["Ga", 0.9983, 0.3321, 0.565], ["N", 0.0, 0.5, 0.5514], ["N", 0.1667, 0.8333, 0.5514], ["N", 0.0, 0.0, 0.5514], ["N", 0.1667, 0.3333, 0.5514], ["N", 0.3333, 0.6667, 0.5514], ["N", 0.3333, 0.1667, 0.5514], ["N", 0.5, 0.5, 0.5514], ["N", 0.6667, 0.8333, 0.5514], ["N", 0.5, 0.0, 0.5514], ["N", 0.6667, 0.3333, 0.5514], ["N", 0.8333, 0.6667, 0.5514], ["N", 0.8333, 0.1667, 0.5514], ["Ga", 0.0, 0.5, 0.5079], ["Ga", 0.1667, 0.8333, 0.5079], ["Ga", 0.0, 0.0, 0.5079], ["Ga", 0.1667, 0.3333, 0.5079], ["Ga", 0.3333, 0.6667, 0.5079], ["Ga", 0.3333, 0.1667, 0.5079], ["Ga", 0.5, 0.5, 0.5079], ["Ga", 0.6667, 0.8333, 0.5079], ["Ga", 0.5, 0.0, 0.5079], ["Ga", 0.6667, 0.3333, 0.5079], ["Ga", 0.8333, 0.6667, 0.5079], ["Ga", 0.8333, 0.1667, 0.5079], ["N", 0.1667, 0.6667, 0.4937], ["N", 0.3333, 1.0, 0.4937], ["N", 0.1667, 0.1667, 0.4937], ["N", 0.3333, 0.5, 0.4937], ["N", 0.5, 0.8333, 0.4937], ["N", 0.5, 0.3333, 0.4937], ["N", 0.6667, 0.6667, 0.4937], ["N", 0.8333, 1.0, 0.4937], ["N", 0.6667, 0.1667, 0.4937], ["N", 0.8333, 0.5, 0.4937], ["N", 0.0, 0.8333, 0.4937], ["N", 1.0, 0.3333, 0.4937], ["Ga", 0.1667, 0.6667, 0.4502], ["Ga", 0.3333, 1.0, 0.4502], ["Ga", 0.1667, 0.1667, 0.4502], ["Ga", 0.3333, 0.5, 0.4502], ["Ga", 0.5, 0.8333, 0.4502], ["Ga", 0.5, 0.3333, 0.4502], ["Ga", 0.6667, 0.6667, 0.4502], ["Ga", 0.8333, 1.0, 0.4502], ["Ga", 0.6667, 0.1667, 0.4502], ["Ga", 0.8333, 0.5, 0.4502], ["Ga", 0.0, 0.8333, 0.4502], ["Ga", 1.0, 0.3333, 0.4502], ["N", 0.0, 0.5, 0.436], ["N", 0.1667, 0.8333, 0.436], ["N", 0.0, 0.0, 0.436], ["N", 0.1667, 0.3333, 0.436], ["N", 0.3333, 0.6667, 0.436], ["N", 0.3333, 0.1667, 0.436], ["N", 0.5, 0.5, 0.436], ["N", 0.6667, 0.8333, 0.436], ["N", 0.5, 0.0, 0.436], ["N", 0.6667, 0.3333, 0.436], ["N", 0.8333, 0.6667, 0.436], ["N", 0.8333, 0.1667, 0.436], ["Ga", 0.0, 0.5, 0.3925], ["Ga", 0.1667, 0.8333, 0.3925], ["Ga", 0.0, 0.0, 0.3925], ["Ga", 0.1667, 0.3333, 0.3925], ["Ga", 0.3333, 0.6667, 0.3925], ["Ga", 0.3333, 0.1667, 0.3925], ["Ga", 0.5, 0.5, 0.3925], ["Ga", 0.6667, 0.8333, 0.3925], ["Ga", 0.5, 0.0, 0.3925], ["Ga", 0.6667, 0.3333, 0.3925], ["Ga", 0.8333, 0.6667, 0.3925], ["Ga", 0.8333, 0.1667, 0.3925], ["N", 0.1667, 0.6667, 0.3783], ["N", 0.3333, 1.0, 0.3783], ["N", 0.1667, 0.1667, 0.3783], ["N", 0.3333, 0.5, 0.3783], ["N", 0.5, 0.8333, 0.3783], ["N", 0.5, 0.3333, 0.3783], ["N", 0.6667, 0.6667, 0.3783], ["N", 0.8333, 1.0, 0.3783], ["N", 0.6667, 0.1667, 0.3783], ["N", 0.8333, 0.5, 0.3783], ["N", 0.0, 0.8333, 0.3783], ["N", 1.0, 0.3333, 0.3783], ["H", 0.3333, 1.0, 0.3556], ["H", 0.1667, 0.1667, 0.3556], ["H", 0.3333, 0.5, 0.3556], ["H", 0.5, 0.8333, 0.3556], ["H", 0.6667, 0.6667, 0.3556], ["H", 0.6667, 0.1667, 0.3556], ["H", 0.8333, 0.5, 0.3556], ["H", 0.0, 0.8333, 0.3556], ["H", 1.0, 0.3333, 0.3556], ["Ga", 0.0004, 0.5003, 0.0001], ["Ga", 0.1616, 0.8276, 1.0], ["Ga", 0.0032, 0.0008, 0.0009], ["Ga", 0.168, 0.3362, 0.9973], ["Ga", 0.329, 0.6662, 0.0011], ["Ga", 0.3309, 0.1722, 0.9998], ["Ga", 0.498, 0.4967, 0.0023], ["Ga", 0.6718, 0.8346, 0.0021], ["Ga", 0.5057, 0.0001, 0.0011], ["Ga", 0.6655, 0.3329, 0.0015], ["Ga", 0.8319, 0.6629, 0.0011], ["Ga", 0.8332, 0.1616, 0.0006], ["N", 0.1646, 0.6661, 0.0153], ["N", 0.3346, 0.0018, 0.0124], ["N", 0.1668, 0.1703, 0.0142], ["N", 0.3322, 0.5001, 0.0146], ["N", 0.5019, 0.8328, 0.0145], ["N", 0.4983, 0.3308, 0.0153], ["N", 0.6656, 0.665, 0.0151], ["N", 0.8362, 0.9994, 0.0155], ["N", 0.6683, 0.167, 0.0148], ["N", 0.8333, 0.4985, 0.015], ["N", 0.9989, 0.8307, 0.0148], ["N", 0.0, 0.3311, 0.0133], ["Ga", 0.166, 0.6665, 0.058], ["Ga", 0.3333, 0.0005, 0.0569], ["Ga", 0.1668, 0.168, 0.0573], ["Ga", 0.3323, 0.4994, 0.0576], ["Ga", 0.5001, 0.833, 0.0578], ["Ga", 0.4996, 0.3326, 0.0582], ["Ga", 0.6667, 0.6665, 0.0581], ["Ga", 0.8341, 0.0004, 0.0582], ["Ga", 0.6672, 0.1669, 0.0579], ["Ga", 0.8339, 0.5002, 0.0579], ["Ga", 0.9999, 0.8329, 0.0577], ["Ga", 0.0007, 0.3331, 0.0569], ["N", 0.0, 0.5, 0.0719], ["N", 0.1667, 0.8333, 0.0719], ["N", 0.0, 0.0, 0.0719], ["N", 0.1667, 0.3333, 0.0719], ["N", 0.3333, 0.6667, 0.0719], ["N", 0.3333, 0.1667, 0.0719], ["N", 0.5, 0.5, 0.0719], ["N", 0.6667, 0.8333, 0.0719], ["N", 0.5, 0.0, 0.0719], ["N", 0.6667, 0.3333, 0.0719], ["N", 0.8333, 0.6667, 0.0719], ["N", 0.8333, 0.1667, 0.0719], ["Ga", 0.0, 0.5, 0.1154], ["Ga", 0.1667, 0.8333, 0.1154], ["Ga", 0.0, 0.0, 0.1154], ["Ga", 0.1667, 0.3333, 0.1154], ["Ga", 0.3333, 0.6667, 0.1154], ["Ga", 0.3333, 0.1667, 0.1154], ["Ga", 0.5, 0.5, 0.1154], ["Ga", 0.6667, 0.8333, 0.1154], ["Ga", 0.5, 0.0, 0.1154], ["Ga", 0.6667, 0.3333, 0.1154], ["Ga", 0.8333, 0.6667, 0.1154], ["Ga", 0.8333, 0.1667, 0.1154], ["N", 0.1667, 0.6667, 0.1296], ["N", 0.3333, 1.0, 0.1296], ["N", 0.1667, 0.1667, 0.1296], ["N", 0.3333, 0.5, 0.1296], ["N", 0.5, 0.8333, 0.1296], ["N", 0.5, 0.3333, 0.1296], ["N", 0.6667, 0.6667, 0.1296], ["N", 0.8333, 1.0, 0.1296], ["N", 0.6667, 0.1667, 0.1296], ["N", 0.8333, 0.5, 0.1296], ["N", 0.0, 0.8333, 0.1296], ["N", 1.0, 0.3333, 0.1296], ["Ga", 0.1667, 0.6667, 0.1731], ["Ga", 0.3333, 1.0, 0.1731], ["Ga", 0.1667, 0.1667, 0.1731], ["Ga", 0.3333, 0.5, 0.1731], ["Ga", 0.5, 0.8333, 0.1731], ["Ga", 0.5, 0.3333, 0.1731], ["Ga", 0.6667, 0.6667, 0.1731], ["Ga", 0.8333, 1.0, 0.1731], ["Ga", 0.6667, 0.1667, 0.1731], ["Ga", 0.8333, 0.5, 0.1731], ["Ga", 0.0, 0.8333, 0.1731], ["Ga", 1.0, 0.3333, 0.1731], ["N", 0.0, 0.5, 0.1873], ["N", 0.1667, 0.8333, 0.1873], ["N", 0.0, 0.0, 0.1873], ["N", 0.1667, 0.3333, 0.1873], ["N", 0.3333, 0.6667, 0.1873], ["N", 0.3333, 0.1667, 0.1873], ["N", 0.5, 0.5, 0.1873], ["N", 0.6667, 0.8333, 0.1873], ["N", 0.5, 0.0, 0.1873], ["N", 0.6667, 0.3333, 0.1873], ["N", 0.8333, 0.6667, 0.1873], ["N", 0.8333, 0.1667, 0.1873], ["Ga", 0.0, 0.5, 0.2308], ["Ga", 0.1667, 0.8333, 0.2308], ["Ga", 0.0, 0.0, 0.2308], ["Ga", 0.1667, 0.3333, 0.2308], ["Ga", 0.3333, 0.6667, 0.2308], ["Ga", 0.3333, 0.1667, 0.2308], ["Ga", 0.5, 0.5, 0.2308], ["Ga", 0.6667, 0.8333, 0.2308], ["Ga", 0.5, 0.0, 0.2308], ["Ga", 0.6667, 0.3333, 0.2308], ["Ga", 0.8333, 0.6667, 0.2308], ["Ga", 0.8333, 0.1667, 0.2308], ["N", 0.1667, 0.6667, 0.245], ["N", 0.3333, 1.0, 0.245], ["N", 0.1667, 0.1667, 0.245], ["N", 0.3333, 0.5, 0.245], ["N", 0.5, 0.8333, 0.245], ["N", 0.5, 0.3333, 0.245], ["N", 0.6667, 0.6667, 0.245], ["N", 0.8333, 1.0, 0.245], ["N", 0.6667, 0.1667, 0.245], ["N", 0.8333, 0.5, 0.245], ["N", 0.0, 0.8333, 0.245], ["N", 1.0, 0.3333, 0.245], ["H", 0.3333, 1.0, 0.2677], ["H", 0.1667, 0.1667, 0.2677], ["H", 0.3333, 0.5, 0.2677], ["H", 0.5, 0.8333, 0.2677], ["H", 0.6667, 0.6667, 0.2677], ["H", 0.6667, 0.1667, 0.2677], ["H", 0.8333, 0.5, 0.2677], ["H", 0.0, 0.8333, 0.2677], ["H", 1.0, 0.3333, 0.2677], ["Hf", 0.7405, 0.4343, 0.8624], ["O", 0.5206, 0.4922, 0.6636], ["O", 0.5512, 0.6931, 0.7226], ["O", 0.1649, 0.3774, 0.6594], ["O", 0.1509, 0.1796, 0.8965], ["Hf", 0.8519, 0.9612, 0.7497], ["O", 0.8707, 0.4065, 0.8392], ["O", 0.7796, 0.455, 0.905], ["O", 0.4801, 0.3551, 0.9095], ["Hf", 0.0973, 0.2171, 0.6879], ["O", 0.209, 0.645, 0.8752], ["O", 0.7271, 0.0228, 0.7301], ["O", 0.0102, 0.0534, 0.7164], ["O", 0.7041, 0.1321, 0.9021], ["Sm", 0.2292, 0.133, 0.7462], ["O", 0.3129, 0.5145, 0.8385], ["O", 0.4816, 0.6343, 0.7866], ["O", 0.437, 0.8267, 0.8409], ["O", 0.2163, 0.581, 0.7281], ["O", 0.5837, 0.2567, 0.8502], ["O", 0.2078, 0.5476, 0.7861], ["O", 0.9277, 0.4784, 0.7242], ["O", 0.6581, 0.3265, 0.6676], ["Hf", 0.8252, 0.319, 0.6909], ["O", 0.3135, 0.0286, 0.8424], ["O", 0.8, 0.1305, 0.9603], ["O", 0.497, 0.4814, 0.9613], ["O", 0.1579, 0.3028, 0.7665], ["Sm", 0.0388, 0.1024, 0.8118], ["Hf", 0.0781, 0.42, 0.7513], ["Sm", 0.438, 0.2095, 0.8116], ["Hf", 0.3363, 0.0025, 0.9455], ["O", 0.429, 0.1533, 0.7168], ["Hf", 0.4826, 0.3219, 0.6907], ["O", 0.6124, 0.7399, 0.8548], ["Sm", 0.922, 0.1574, 0.8795], ["O", 0.6642, 0.3419, 0.9609], ["O", 0.2847, 0.2887, 0.7056], ["Hf", 0.6634, 0.983, 0.9308], ["O", 0.9269, 0.3918, 0.7803], ["Hf", 0.7905, 0.7736, 0.8725], ["O", 0.1551, 0.8359, 0.6648], ["Hf", 0.782, 0.4101, 0.7563], ["O", 0.5008, 0.8266, 0.9052], ["O", 0.1636, 0.9324, 0.7162], ["Hf", 0.647, 0.4773, 0.9334], ["O", 0.2638, 0.253, 0.8179], ["Hf", 0.532, 0.0789, 0.7512], ["O", 0.4903, 0.0067, 0.662], ["Hf", 0.2913, 0.3138, 0.9247], ["Sm", 0.4949, 0.0224, 0.867], ["O", 0.5074, 0.997, 0.9587], ["O", 0.3721, 0.076, 0.7715], ["O", 0.3654, 0.7096, 0.6631], ["O", 0.3351, 0.5104, 0.906], ["Hf", 0.8111, 0.2253, 0.8121], ["Hf", 0.3324, 0.9838, 0.6888], ["O", 0.8279, 0.7936, 0.7181], ["Sm", 0.4917, 0.6582, 0.9388], ["O", 0.8096, 0.6553, 0.9604], ["O", 0.9514, 0.4662, 0.6613], ["Hf", 0.8686, 0.8351, 0.9371], ["Sm", 0.1641, 0.5714, 0.6823], ["O", 0.8062, 0.9473, 0.9078], ["O", 0.1883, 0.3503, 0.9569], ["O", 0.6866, 0.8403, 0.9603], ["O", 0.0022, 0.2735, 0.832], ["O", 0.6847, 0.6634, 0.9113], ["O", 0.0004, 0.4985, 0.9599], ["Sm", 0.6088, 0.9304, 0.6894], ["O", 0.7125, 0.0759, 0.8417], ["O", 0.6151, 0.4851, 0.7187], ["O", 0.8116, 0.1553, 0.666], ["O", 0.0105, 0.3118, 0.71], ["O", 0.0024, 0.3597, 0.9021], ["O", 0.9374, 0.9595, 0.8516], ["Sm", 0.8337, 0.3207, 0.935], ["O", 0.4573, 0.3971, 0.7756], ["Sm", 0.1613, 0.5633, 0.9235], ["O", 0.3468, 0.1546, 0.6628], ["Hf", 0.9978, 0.8779, 0.691], ["O", 0.7561, 0.5537, 0.7742], ["O", 0.0305, 0.9956, 0.7713], ["Sm", 0.1563, 0.9967, 0.8764], ["O", 0.8386, 0.08, 0.7883], ["O", 0.3228, 0.6686, 0.9609], ["O", 0.0285, 0.0324, 0.6616], ["O", 0.1745, 0.8356, 0.9591], ["Hf", 0.6638, 0.6573, 0.6905], ["Hf", 0.6125, 0.5944, 0.7599], ["O", 0.7831, 0.6193, 0.8499], ["Sm", 0.3992, 0.7311, 0.7537], ["O", 0.4255, 0.9125, 0.7195], ["Hf", 0.4077, 0.674, 0.8679], ["O", 0.6702, 0.8036, 0.6621], ["O", 0.3219, 0.1693, 0.9576], ["O", 0.002, 0.9863, 0.961], ["O", 0.6867, 0.2497, 0.7259], ["O", 0.7316, 0.7972, 0.7747], ["O", 0.5211, 0.9315, 0.7783], ["Hf", 0.3156, 0.4366, 0.7972], ["O", 0.6563, 0.2346, 0.7847], ["Sm", 0.1084, 0.52, 0.8342], ["Sm", 0.6323, 0.8688, 0.8124], ["O", 0.8474, 0.6993, 0.666], ["O", 0.3298, 0.9944, 0.9034], ["O", 0.9661, 0.8215, 0.9008]]}, "definitions": "The barrier for holes is the channel's valence edge less the insulator's, and that for electrons is the insulator's conduction edge less the channel's. By our own rule, the glass's valence edge passes over one filled level for every 20 anions, which in oxides usually puts it 0.2 to 0.7 eV under the highest, and with nitrogen can put it further. Its conduction edge passes over up to as many empty levels that are spread over fewer than ten atoms.", "notes_on_the_results": {"known_limit": "Against 12 measured cases on GaN and SiC, ten of this method's conduction edges were within about 0.8 eV, as often high as low. MgO's was about 3 eV too low, and that of an oxide of Al and Ti 1.5 eV too high. So a change in the barrier for electrons between insulators was no better than predicting none. Where our DFT code holds a lanthanide's 4f shell in the core, it uses pslibrary's PAW files with an added f projector. That projector was set by agreement with VASP, so a repeat in VASP isn't wholly independent. "}, "run_times": ["r²SCAN and HSE06 on the channel's crystal in our DFT code (4 atoms): 11 s on 16 vCPUs (Intel Xeon).", "melt, quench and vibrations of the glass with PET-MAD, 6 runs (98 atoms): 1,818 to 1,900 s each on 4 vCPUs (AMD EPYC).", "r²SCAN relaxation of the glass in our DFT code, 6 runs (98 atoms): 141 to 737 s each on 16 vCPUs (AMD EPYC, Intel Xeon).", "levels of the glass in our DFT code, once with HSE06 and twice with dielectric-dependent PBE0, 6 runs (98 atoms): 332 to 904 s each on 16 vCPUs (AMD EPYC, Intel Xeon).", "melt and quench of the insulator on the channel with PET-MAD, 10 runs (275 atoms): 1,096 to 1,987 s each on 16 vCPUs (AMD EPYC).", "r²SCAN relaxation of the stack in our DFT code, 10 runs (365 atoms): 482 to 987 s each on 16 vCPUs (AMD EPYC, Intel Xeon)."]}